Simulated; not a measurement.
{"material": "amorphous Ga₀.₆Nb₀.₄O₁.₉ on Si", "family": "amorphous insulators on silicon, germanium and other cubic channels", "design": {"channel": "Si", "host": "Ga", "guest": "Nb", "share": 0.4, "nitrogen": 0}, "what": "band alignment of amorphous Ga₀.₆Nb₀.₄O₁.₉ and Si(001), as the mean of 10 stacks", "method": "A stack is periodic, with two abrupt interfaces on Si(001), and has no native oxide, interlayer, hydrogen or fixed charge. The insulator has just enough extra anions to take the electrons of the faces' cut bonds. The insulator was melted and quenched between the faces by the learned potential PET-MAD, with every mass set to 25 u, under restraints that keep the channel whole, its back bonds free of anions, the anions apart and the film unpolarised. Then r²SCAN relaxed it for up to about eight steps at one k-point, with the channel's inner planes held, and lined up the two sides by the potentials at their atoms. The insulator's edges are medians over 6 cells of the glass alone, which PET-MAD quenched and r²SCAN relaxed. They are from PBE0 with 1/ε∞ of exact exchange, in one snapshot of PET-MAD's zero-point and 300 K vibrations. The channel's edges are HSE06's at r²SCAN's lattice, with the valence edge raised as spin–orbit coupling raises r²SCAN's. The code is our DFT code, but for the channel's lattice and spin–orbit shift and the glass's ε∞, which are VASP's. The optical permittivity is from r²SCAN in VASP.", "check_against_measurements": {"summary": "This method failed its check, against internal photoemission from one group on 12 channels and photoemission from seven groups on silicon. Between channels, a change in the insulator's conduction edge over the channel's valence edge was 0.68 eV off (root mean square), where 0.5 was allowed and predicting no change gives 0.70. A change of insulator was 0.69 eV off for electrons, against 0.64, and 0.87 for holes, against 0.92. Without silica, both were about twice as far off as predicting no change. Against internal photoemission, the conduction edges of insulators other than silica lay 0.5 eV too low on silicon, on average, and 0.5 eV too high on germanium. Barriers for holes were 0.7 eV too high on average, and Al₂O₃'s and HfO₂'s on silicon 0.9 to 2.3 eV too high. Nine of the alloy channels weren't compared, SiGe among them. The channel's gap, which the barrier for electrons subtracts, is unchecked, as are the density, the permittivity and the bonds.", "properties": {}}, "caveats": ["The potential feels no long-range field, and it sets where the ions near the interface end up, and so the interface's dipole. Melting eight pairs again in r²SCAN moved their mean barriers by up to 0.7 eV, and the standard errors leave that out.", "A stack has a gap if r²SCAN gives it over 0.3 eV at its one k-point. The others are averaged in, and the mean is unsound if they are the majority.", "By our own rule, a cell is partly crystallised if its cations' strongest Bragg peak is over half a perfect crystal's. Glassy ones have 0.15 to 0.4 of it, and some lie between.", "The hybrid's gaps of these glasses can miss those of real films by about 2 eV either way. Silica's is 9.9 eV against a measured 8.9 (Afanas'ev and Stesmans, 2000)."], "percent_of_stacks_with_a_gap": 30.0, "channel_gap_ev": 1.117, "values": {"electron_barrier_ev": null, "hole_barrier_ev": null, "insulator_gap_ev": 5.676, "density_g_cm3": 4.252, "optical_permittivity": 3.508}, "standard_errors_of_sampling": {"electron_barrier_ev": 0.12, "hole_barrier_ev": 0.12, "insulator_gap_ev": 0.053, "density_g_cm3": 0.076, "optical_permittivity": 0.074}, "standard_deviation_between_stacks_ev": 0.365, "with_the_glass_edges_from": {"r2scan": {"electron_barrier_ev": null, "hole_barrier_ev": null}, "hse06": {"electron_barrier_ev": null, "hole_barrier_ev": null}, "dielectric_dependent_pbe0_at_rest": {"electron_barrier_ev": null, "hole_barrier_ev": null}}, "partly_crystallised_but_counted_with_the_rest": {"stacks": "0 of 10", "cells_of_the_glass": "0 of 6"}, "definitions": "The barrier for holes is the channel's valence edge less the insulator's, and that for electrons is the insulator's conduction edge less the channel's. By our own rule, the glass's valence edge passes over one filled level for every 20 anions, which in oxides usually puts it 0.2 to 0.7 eV under the highest, and with nitrogen can put it further. Its conduction edge passes over up to as many empty levels that are spread over fewer than ten atoms.", "notes_on_the_results": {"why_null": "Most of this design's stacks have no gap, so charge can cross their interfaces and pin the line-up. The mean barriers are left null, as are those of each stack with no gap."}, "run_times": ["r²SCAN and HSE06 on the channel's crystal in our DFT code (8 atoms): 26 s on 16 vCPUs (Intel Xeon).", "melt, quench and vibrations of the glass with PET-MAD, 6 runs (110 atoms): 2,118 to 2,703 s each on 4 vCPUs (AMD EPYC).", "r²SCAN relaxation of the glass in our DFT code, 6 runs (110 atoms): 186 to 774 s each on 16 vCPUs (AMD EPYC, Intel Xeon).", "levels of the glass in our DFT code, once with HSE06 and twice with dielectric-dependent PBE0, 6 runs (110 atoms): 382 to 676 s each on 16 vCPUs (AMD EPYC, Intel Xeon).", "melt and quench of the insulator on the channel with PET-MAD, 10 runs (226 atoms): 1,170 to 1,591 s each on 16 vCPUs (AMD EPYC).", "r²SCAN relaxation of the stack in our DFT code, 10 runs (226 atoms): 183 to 488 s each on 16 vCPUs (AMD EPYC, Intel Xeon)."]}